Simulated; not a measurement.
{"formula": "Li3LuI6", "space_group": "C2", "property": "refractive index and optical absorption", "method": {"name": "r²SCAN with spin–orbit coupling, by independent particles, with the shift that would give HSE06's gap without the coupling, and without excitons, local fields or phonons", "program": "dft", "known_error": "In our tests it missed 15 measured gaps of compounds of Tl, Pb or Bi by 0.4 eV on average, mostly too low, and eight refractive indices were 4% too high."}, "notes": ["Each transition is smeared by 0.1 eV, which limits how well an onset is placed.", "The onsets rest on HSE06's gap, which is too narrow in such halides, and leave out excitons, which lower a real edge and so take back part of that error. In our tests on five, that gap lay from 1.5 eV under the measured edge of absorption to 0.3 above it.", "The remaining notes are on the crystal's structure and ground state.", "The gap of a halide in r²SCAN+rVV10 is typically 25 to 35% too narrow, by our tests.", "With spin–orbit coupling a gap in r²SCAN+rVV10 is usually too narrow, so it needn't be nearer the real one than the gap without."], "structure": {"cell": {"a": 7.339, "b": 12.68, "c": 7.351, "beta": 109.27}, "sites": [["Li", "2a", 0, 0, 0], ["Li", "2a", 0, 0.3426, 0], ["Li", "2b", 0, 0.5139, 0.5], ["Lu", "2a", 0, 0.67, 0], ["I", "4c", 0.2426, 0.504, 0.2522], ["I", "4c", 0.2482, 0.167, 0.2435], ["I", "4c", 0.2482, 0.8363, 0.2433]], "relaxed_in": "r²SCAN+rVV10", "starting_structure": "a calculated one, made by putting other elements into a structure from the Materials Project or the Crystallography Open Database and relaxing it with the learned potential PET-OMat"}, "values": {"refractive_index_at_long_wavelengths": 2.04, "electronic_permittivity": 4.15, "refractive_index_at_589_nm": 2.1, "refractive_index_at_589_nm_by_polarisation": {"nearly perpendicular to the ab plane": 2.1, "at 9° from a": 2.11, "along b": 2.11}, "birefringence_at_long_wavelengths": 0.014, "birefringence_at_589_nm": 0.017, "abbe_number": 21, "onset_of_direct_absorption_at_1_per_μm_eV": 4.29, "onset_above_band_gap_eV": 0.31, "onset_of_direct_absorption_at_10_per_μm_eV": 4.53, "direct_absorption_at_589_nm_per_μm": 0, "efficiency_of_an_ideal_solar_cell_0.5_μm_thick_by_direct_absorption_percent": 0.0}, "ground_state": {"method": "r²SCAN+rVV10", "program": "dft", "energy_above_hull_meV_per_atom": 2, "magnetic_order": "none"}, "notes_on_the_results": {"notes": ["Every transition is moved up by 0.58 eV, which without the coupling would make the least direct gap 4.40 eV, as in HSE06. The coupling narrows r²SCAN's least direct gap by 0.15 eV, to 3.67 eV, which the shift makes 4.25 eV. It narrows r²SCAN's band gap by 0.36 eV, and the same change turns the 4.34 eV in HSE06 into 3.98 eV.", "The polarisations' onsets lie close together: their spread, from where one reaches 1 per μm to where all do, is 0.05 eV.", "Up to 11 eV, the mean ε₂, smoothed by 0.1 eV, has peaks of 3.9 at 5.4 eV and 8.4 at 7.6 eV.", "Without the coupling, by the same functional and shift, absorption would reach 1 per μm at 4.56 eV, which is 0.22 eV above its band gap of 4.34 eV; the spread between polarisations would be 0.12 eV; the index at 589 nm would be 2.10; the Abbe number would be 22.4; a film's efficiency would be 0.0%."]}, "run_times": {"this_property": ["r²SCAN single point, 2 runs (10 atoms): 22 s (30 k-points) and 39 s (5×5×5 k-mesh) on 4 vCPUs (Intel Xeon).", "r²SCAN single point with band energies (10 atoms, 30 k-points, bands at 79 k-points): 22 s on 16 vCPUs (Intel Xeon).", "r²SCAN single point with band energies, 2 runs (10 atoms, 30 k-points): 23 s (bands at 17 k-points) and 38 s (bands at 47 k-points) on 4 vCPUs (Intel Xeon).", "HSE06 single point with band energies (10 atoms, 3×3×3 k-mesh, bands at 8 k-points): 18 s on 16 vCPUs (AMD EPYC).", "r²SCAN+SOC single point with band energies (10 atoms, 30 k-points, with a search for the band edges over many further k-points): 34 s on 16 vCPUs (Intel Xeon).", "r²SCAN+SOC single point with independent-particle optics (10 atoms, 36 k-points, 972-point k-mesh for the optics, 260 bands): 4.9 min on 16 vCPUs (AMD EPYC).", "r²SCAN single point with independent-particle optics (10 atoms, 36 k-points, 972-point k-mesh for the optics, 130 bands): 2.7 min on 16 vCPUs (Intel Xeon).", "r²SCAN single point with independent-particle optics (10 atoms, 60 k-points, 30-point k-mesh for the optics, 130 bands, k·p interpolation between the k-points): 2.0 min on 4 vCPUs (Intel Xeon).", "Together these used 2.6 vCPU-hours."]}}